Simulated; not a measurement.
{"formula": "CsScVBr6", "space_group": "P312", "property": "refractive index and optical absorption", "method": {"name": "r²SCAN+U+rVV10 by independent particles, moved to HSE06's gap, without excitons, local fields, phonons or spin–orbit coupling", "program": "dft", "known_error": "We have no test on magnets, and in our tests on 54 other crystals with direct gaps over 1.2 eV, it missed the refractive index measured below the gap by 3% on average."}, "notes": ["In a magnet one shift for all transitions is crude, and those within an ion's own shell, which colour many such crystals, are missing.", "The onsets share the error of HSE06's gap. In our tests on 44 magnetic insulators of 3d metals, HSE06 missed the measured gap, mostly an edge of absorption, by 0.7 eV on average, and was usually too wide.", "The remaining notes are on the crystal's structure and ground state.", "In our tests on five chlorides and bromides, the gap in r²SCAN with a U was up to 1.5 eV too narrow.", "r²SCAN+U+rVV10 can choose the wrong magnetic order, or give one to a crystal that really has none."], "caution": "The crystal's structure or ground state is in some doubt; see the notes after the results.", "values": {"refractive_index_at_long_wavelengths": 1.78, "electronic_permittivity": 3.16, "refractive_index_at_589_nm": 1.82, "refractive_index_at_589_nm_by_polarisation": {"across c": 1.83, "along c": 1.8}, "birefringence_at_long_wavelengths": 0.022, "birefringence_at_589_nm": 0.032, "abbe_number": 22, "onset_of_direct_absorption_at_1_per_μm_eV": 3.3, "onset_above_band_gap_eV": 0.08, "onset_of_direct_absorption_at_10_per_μm_eV": 3.4, "direct_absorption_at_589_nm_per_μm": 0, "efficiency_of_an_ideal_solar_cell_0.5_μm_thick_by_direct_absorption_percent": 1.3}, "structure": {"cell": {"a": 6.765, "c": 8.223}, "sites": [["Cs", "1a", 0, 0, 0], ["Sc", "1d", "1/3", "2/3", 0.5], ["V", "1f", "2/3", "1/3", 0.5], ["Br", "6l", 0.361, 0.0004, 0.3151]], "relaxed_in": "r²SCAN+U+rVV10 (U = 1 eV on V)", "starting_structure": "a calculated one from the Alexandria database"}, "ground_state": {"method": "r²SCAN+U+rVV10", "program": "dft", "energy_above_hull_meV_per_atom": 54, "magnetic_order": "ferromagnetic", "kind_of_order_is_decided_in_this_method": false}, "notes_on_the_results": {"notes": ["Every transition is moved up by 1.06 eV, which makes the least direct gap 3.29 eV, as in HSE06. The band gap in HSE06 is 3.23 eV, and without a phonon or the flip of a spin nothing is absorbed between the two.", "The transition across r²SCAN+U+rVV10's least direct gap, at M, is forbidden or nearly so: its Kane energy 2|p|²/m is under 0.01 eV. The first transition at that point whose mean Kane energy is 1 eV or more lies 2.88 eV higher.", "The polarisations' onsets lie close together: their spread, from where one reaches 1 per μm to where all do, is 0.02 eV.", "Up to 10 eV, the mean ε₂, smoothed by 0.1 eV, has 6 peaks, of which the lowest in energy and the most prominent are 0.60 at 3.4 eV, 2.0 at 5.1 eV, 3.0 at 6.4 eV and 3.0 at 8.3 eV.", "The remaining notes are on the crystal's structure and ground state.", "The magnetic order is undecided, since the lowest states are too close to rank with confidence."]}, "run_times": {"this_property": ["HSE06 single point with band energies (9 atoms, 3×3×3 k-mesh, bands at 4 k-points, spin-polarised): 48 s on 16 vCPUs (Intel Xeon).", "r²SCAN+U+rVV10 single point with independent-particle optics (9 atoms, 150 k-points, 75-point k-mesh for the optics, 105 bands, k·p interpolation between the k-points, spin-polarised): 49 s on 16 vCPUs (Intel Xeon).", "r²SCAN+U+rVV10 single point with independent-particle optics (9 atoms, 150 k-points, 1 k-point for the optics, 29 empty bands, spin-polarised): 44 s on 16 vCPUs (Intel Xeon).", "Together these used 38 vCPU-minutes."]}}